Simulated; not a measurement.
{"formula": "La2Ir4Ga3Al", "space_group": "P-4m2", "property": "plasma frequency and Fermi velocity", "method": {"name": "r²SCAN", "program": "The DFT code and BoltzTraP2 26.3.1", "known_error": "In our tests on 28 metals, its plasma frequencies missed the measured ones by 13% in the median and were mostly too high, most of all in the magnets Fe and FeSn, at 1.7 and 2.6 times the measured."}, "notes": ["BoltzTraP2 interpolated the bands from 126 irreducible k-points. The sums over the Fermi surface are at 300 K, without spin–orbit coupling. The plasma frequency is Drude's, unscreened. All electrons are taken to have one mean free path λ, which isn't calculated. Correlations that make electrons heavier are left out."], "values": {"plasma_frequency_eV": 3.78, "rms_fermi_velocity_1e5_m_per_s": 5.14, "resistivity_times_mean_free_path_1e-16_ohm_m2": 18.3, "lowest_plasma_frequency_eV": 3.25, "highest_plasma_frequency_eV": 4.02, "resistivity_times_mean_free_path_along_best_axis_1e-16_ohm_m2": 16.2, "resistivity_times_mean_free_path_along_worst_axis_1e-16_ohm_m2": 24.6}, "structure": {"cell": {"a": 4.286, "c": 10.291}, "sites": [["La", "2g", 0, 0.5, 0.2384], ["Ir", "1a", 0, 0, 0], ["Ir", "1b", 0.5, 0.5, 0], ["Ir", "2g", 0, 0.5, 0.6305], ["Ga", "1c", 0.5, 0.5, 0.5], ["Ga", "2g", 0, 0.5, 0.8764], ["Al", "1d", 0, 0, 0.5]], "relaxed_in": "r²SCAN", "starting_structure": "a calculated one from the Alexandria database"}, "ground_state": {"method": "r²SCAN", "program": "dft", "energy_above_hull_meV_per_atom": 17, "magnetic_order": "none"}, "notes_on_the_results": {"notes": ["The plasma frequency is 4.02 eV in the ab plane and 3.25 along c, with a root mean square of 3.78. On their own k-mesh, these sums have 0.39 states per eV and atom at the Fermi level.", "The resistivity times λ is 16.2 × 10⁻¹⁶ Ω m² in the ab plane and 24.6 along c, with a harmonic mean of 18.3."]}, "run_times": {"this_property": ["r²SCAN single point with band energies (10 atoms, 256 k-points, bands at 50 k-points): 23 s on 4 vCPUs (AMD EPYC).", "r²SCAN single point with band energies, 2 runs (10 atoms, 256 k-points): 15 s (bands at 126 k-points) and 29 s (bands at 320 k-points) on 16 vCPUs (AMD EPYC).", "BoltzTraP2, band interpolation and Boltzmann transport, 2 runs (10 atoms, 9 bands): 5 s (50 irreducible k-points) and 5 s (126 irreducible k-points) on 4 vCPUs (AMD EPYC).", "Together these used 14 vCPU-minutes."]}}